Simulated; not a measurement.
{"formula": "TlCl", "space_group": "Pm-3m", "property": "relaxed structure and ground state", "method": {"name": "vdW-DF3-opt2", "program": "VASP 6.6.1", "in_general": "The crystal is relaxed with density functional theory in VASP, a plane-wave PAW code, using vdW-DF3-opt2, a nonlocal van der Waals functional, with spin. DFT starts from a learned potential's guess (PET-MAD or PET-OMat) where that lies near the starting structure, and from the starting structure too where the guess goes far. A few collinear magnetic orders are tried wherever a moment survives, and the relaxation keeps the starting symmetry unless such an order lowers it. All this is at 0 K, for perfectly ordered crystals, without zero-point energy, spin–orbit coupling or a Hubbard U. VASP gives the energies, forces and stresses, and our own optimiser moves the atoms and the cell, with the stress corrected for the finite cutoff.", "caveats": ["Spin–orbit coupling, which is left out, may narrow this gap. In our tests on 202 insulators with thallium, pooled over methods from PBE and r²SCAN to hybrids and G₀W₀, it took 0.15 eV off the gap in the median, and up to 1.0."]}, "values": {"volume_Å3_per_atom": 27.62, "density_g_per_cm3": 7.21, "formation_energy_eV_per_atom": -1.127, "band_gap_eV": 1.98, "least_direct_gap_eV": 1.98, "magnetic_order": "none"}, "structure": {"cell": {"a": 3.808}, "sites": [["Tl", "1a", 0, 0, 0], ["Cl", "1b", 0.5, 0.5, 0.5]], "relaxed_in": "vdW-DF3-opt2", "starting_structure": "a measured one from the Crystallography Open Database", "before_relaxation": {"space_group": "Pm-3m", "cell": {"a": 3.834}, "sites": [["Tl", "1a", 0, 0, 0], ["Cl", "1b", 0.5, 0.5, 0.5]]}}, "measured": ["Measured at an unlisted temperature: a = 3.834 Å (Wyckoff, Crystal Structures, volume 1, 1963; COD 9008794). That cell is probably in the old kX units, and so may be 0.2% too short. The relaxed volume is 2.0% smaller."], "notes_on_the_results": {"notes": ["Relaxed TlCl: space group Pm-3m, 2 atoms in the primitive cell, 27.62 Å³ per atom, 7.21 g/cm³", "Neighbours: Tl has 8 Cl at 3.30 Å [TlCl₈ cube]. Cl has 8 Tl at 3.30 Å. The shortest Tl–Tl distance is 3.81 Å.", "Formation energy: −1.127 eV per atom, from hcp Tl (space group P6_3/mmc) and Cl₂ molecules.", "Magnetism: no moments survive from a start with parallel spins.", "Band gap (vdW-DF3-opt2): 1.98 eV, direct, at X. Spin–orbit coupling, which is left out, may narrow this gap. In our tests on 202 insulators with thallium, pooled over methods from PBE and r²SCAN to hybrids and G₀W₀, it took 0.15 eV off the gap in the median, and up to 1.0."]}, "run_times": {"this_calculation": ["The learned potential PET-MAD, first guess at the structure, which DFT may not use (2 atoms): 14 s on 4 vCPUs (AMD EPYC).", "VASP, vdW-DF3-opt2 single point (2 atoms, 5×5×5 k-mesh, spin-polarised, light settings): 26 s on 16 vCPUs (AMD EPYC).", "The learned potential PET-OMat, finite-difference Hessian to precondition DFT's relaxation, 2 runs (2 atoms): 7 s each on 4 vCPUs (AMD EPYC).", "VASP, vdW-DF3-opt2 relaxation, 2 runs (2 atoms, 3 steps): 28 s (5×5×5 k-mesh) and 48 s (500 k-points) on 16 vCPUs (AMD EPYC).", "VASP, vdW-DF3-opt2 single point with band energies (2 atoms, 256 k-points, bands at 89 k-points): 32 s on 16 vCPUs (AMD EPYC).", "Together these used 38 vCPU-minutes."]}}